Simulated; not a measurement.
{"formula": "NdCo2B2", "space_group": "I4/mmm", "property": "barrier to an atom's migration", "of": {"atom": "B", "mechanism": "interstitial", "path": "the easiest that leads in all three directions"}, "method": {"name": "r²SCAN in a supercell, on paths from nudged elastic bands in the learned potential PET-OMat", "program": "Our DFT code, with UPET 0.3.1 and ASE 3.30 for the paths", "known_error": ""}, "notes": ["The barrier is the least energy, above the lowest form of one isolated interstitial, at which the hops that were found join into one network in three directions. The energy to make the interstitial, its binding to other defects, and zero-point motion are left out.", "The supercell has 45 atoms and repeats every 9.1 Å, with the crystal's lattice held. The interstitial is neutral, since the crystal is a metal.", "The potential's own figures, the hops' lengths and the size corrections come from structures that the learned potential PET-OMat relaxed and DFT didn't. The potential was trained on PBE.", "Each energy has its own size correction, for the strain between the defect and its periodic copies, which the potential finds in a cell of 270 atoms.", "The search follows a limited number of forms and hops, and can miss a lower path.", "Fixed settings of the search for hops, unless a run says otherwise: BFGS relaxes the defect's forms to 0.015 eV/Å or for 150 steps, whichever comes first. Each hop is first relaxed halfway along, in up to 5 of the roomiest ways past the atoms in between. Only hops that may bear on a barrier, and a few more, get a band, by one of those ways. Another way gets one only if its middle lies below that band's top, so a lower way can be missed. A band starts with 5 to 9 images between its ends, and has springs of 1 eV/Å² and the improved tangent. FIRE moves it to 0.3 eV/Å or for 25 steps, and then, with its top image climbing and looser limits for the others, to 0.04 eV/Å or for 80 steps. A band that passes a resting place is split there. A top image that hasn't settled is then moved on its own, by BFGS. A hop is given up if its ends relax to other places, if over 0.12 eV/Å is left on its top image, or if an atom jumps over 2.2 Å between images. In a larger cell BFGS relaxes each form and saddle to 0.01 eV/Å or for 110 steps, with a saddle kept from moving along its unstable mode, or along its band if none is found. It counts as lost there if its fastest atom's distance to one of its 4 nearest neighbours changes by over 0.3 Å. Any band still running 120 minutes into the search is stopped, and so is any relaxation at 180 minutes.", "Fixed settings of the denser bands in PET-OMat: up to 12 hops that still have no saddle, and may decide the easiest path or the barrier that was asked for, get such bands from two starts, and keep the lower. Those have 7 to 35 images between their ends, whatever number the run has set, and springs of 5 eV/Å². FIRE moves them whole for up to 250 steps, and only then do their top images climb, by BFGS. They are given up 220 minutes into the search, and in this potential the search's other two limits on time are 180 minutes longer than usual.", "Fixed settings of DFT's correction of a hop: it takes up to 10 quasi-Newton steps, which start from the potential's force constants and move no atom over 0.2 Å. They end once the next is predicted to change the energy by under 0.02 eV, or 0.06 after the last that is allowed, and that change is added. A saddle whose first forces reach 0.15 eV/Å (rms) is also tested by a step off it, if any step is left.", "The remaining notes are on the crystal's structure and ground state.", "Nd is calculated as trivalent, with its 4f electrons held in the core, so their moment and levels are left out. Its PAW file is pslibrary's, regenerated with an added f projector that was set by agreement with VASP."], "caution": "Some of these results are doubtful; see the notes after them.", "structure": {"cell": {"a": 3.564, "c": 9.954}, "sites": [["Nd", "2a", 0, 0, 0], ["Co", "4d", 0, 0.5, 0.25], ["B", "4e", 0, 0, 0.3352]], "relaxed_in": "r²SCAN", "starting_structure": "a calculated one from the Materials Project"}, "values": {"barrier_in_all_three_directions_eV": 2.02, "hops_calculated_in_DFT": [{"between": "two like interstitial sites", "atoms_move_in_step": false, "atoms_move_by_Å": [4.18, 3.92], "saddle_above_the_lowest_form_eV": 2.02}], "neighbours_of_the_atom_that_moves_farthest": {"at_the_limiting_saddle": "1 B at 1.61 Å and 1 Co at 1.80 Å", "nearest_other_atom_there": "B at 2.20 Å", "nearest_B_there_had_they_not_moved": "1.44 Å"}, "size_correction_in_the_barrier_eV": -0.01, "by_the_learned_potential_alone": {"barrier_in_all_three_directions_eV": 2.18, "energies_along_the_limiting_hop_without_size_correction_eV": [0.0, 0.05, 0.26, 0.78, 1.46, 1.94, 2.19, 2.03, 1.87, 1.87, 1.85, 1.91, 1.93, 1.73, 1.38, 1.26, 1.25, 1.11, 0.74, 0.29, 0.04, 0.06, 0.28, 0.84, 1.51, 1.96, 2.18, 2.02, 1.87, 1.96, 2.19, 2.04, 1.6, 0.89, 0.29, 0.06, 0.0], "limiting_hop_bows_by_Å": 1.2}}, "ground_state": {"method": "r²SCAN", "program": "our DFT code", "energy_above_hull_meV_per_atom": 0, "magnetic_order_without_4f_moments": "none"}, "notes_on_the_results": {"notes": ["As the potential relaxes it, without DFT, the interstitial is at (0.50, 0.50, 0.00), with 2 B at 1.61 Å.", "The path passes a resting place that DFT didn't calculate, and that the potential, on a structure that it alone relaxed, puts within 0.04 eV of the lowest form. If DFT had it lower than that form, the barrier would be higher by the difference. For the interstitial, DFT's energy is that of a structure which the potential relaxed and DFT didn't, since DFT's forces on it were already small.", "In the potential, and before any correction for the cell's size, the limiting hop has a resting place on the way, 2.16 eV below the saddle.", "On the potential's interstitial and saddle, r²SCAN found forces of 0.12 eV/Å (rms). Relaxing the saddle in r²SCAN moved atoms by up to 0.11 Å. That took 3 steps for the saddle.", "Of 7 candidate hops, the potential has a finished band for each. With no correction for the cell's size, it has the limiting hop's top at 2.19 eV. The lowest hops that this calculation left to the potential are one of 3.56 Å along a, with its top at 2.19 eV; one of 5.04 Å along ⟨110⟩, at 2.20 eV by a path that bows 2.1 Å; one in which 2 atoms move, but not in step, by 4.18 and 4.18 Å, at 2.20 eV.", "The easiest path takes 2.02 eV, by a calculation that rests partly on structures which only the potential relaxed.", "In the supercell the potential has 2.19 eV for the saddle that limits its own easiest path, and on the same structures, with no atom moved, a second potential, MACE-MPA-0, has 2.38 eV.", "The remaining notes are on the crystal's structure and ground state.", "Learned potentials relaxed some other structures of this formula and put them higher, and DFT didn't calculate them, so one may still be lower."]}, "run_times": {"this_property": ["The learned potential PET-OMat, relaxations and nudged elastic bands for an interstitial's hops, then single points of the smaller cell in MACE-MPA-0 (46 atoms, at least 7 paths, minima and saddles relaxed again with 271 atoms): 88 min on 16 vCPUs (Intel Xeon).", "The learned potential PET-OMat, finite-difference Hessian to precondition DFT's steps, 2 runs (46 atoms): 28 to 29 s each on 4 vCPUs (AMD EPYC).", "Our DFT code, r²SCAN single point, 5 runs (46 atoms, 96 k-points): 23 to 89 s each on 16 vCPUs, summing to 5.3 min.", "Together these used 25 vCPU-hours."]}}